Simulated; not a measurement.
{"formula": "Pd7Al2Si2", "space_group": "Imm2", "property": "orbital make-up of the electronic states", "method": {"name": "r²SCAN, with Löwdin's projections of the states", "program": "our DFT code", "known_error": "In our tests on 61 crystals, our DFT code and VASP agreed within 0.05 eV on a centre and 1 point on a share nine times in ten, but another choice of orbitals often changes a share by 10 to 60% of itself, and typically moves a centre by 0.1 eV, or by 0.3 for an early metal's d and 0.7 for a metal's p."}, "notes": ["Our DFT code projects the states on free atoms' orbitals, made orthogonal by Löwdin's method, and our own script averages over energy, so counts and shares are approximate.", "A shell's centre is the mean energy of the middle 80% of its filled states, over all its element's atoms, and its marks are the means around their 10% and 90% points. Its count includes its share of the bonds, so a formally empty shell has one too.", "Energies are from the Fermi level, and states are counted down to −12 eV, or −17 for Al 3p and Si 3p. A shell may have gaps between its marks, so its centre is a mean and needn't be a level. Weight in a distant band can pull a mark far out, and the centre too.", "Densities of states are of both spins, and are converged to about 5%, except beside narrow peaks and in dips. Those at the Fermi level are averaged over about 0.1 eV, so beside a steep edge they take in its tail.", "The rest of the states lies in shells that aren't named, such as most elements' outer s, or in no orbital, as between the atoms. Most metals' empty p shells aren't projected on, so their neighbours' counts and shares take in part of that weight."], "structure": {"cell": {"a": 3.792, "b": 11.701, "c": 7.223}, "sites": [["Pd", "2a", 0, 0, 0], ["Pd", "4d", 0, 0.1169, 0.3814], ["Pd", "4d", 0, 0.3229, 0.5917], ["Pd", "4d", 0, 0.3659, 0.1853], ["Al", "4d", 0, 0.2221, 0.892], ["Si", "2a", 0, 0, 0.6608], ["Si", "2b", 0, 0.5, 0.7473]], "relaxed_in": "r²SCAN", "starting_structure": "a calculated one from the Alexandria database"}, "values": {"filled_shells": {"Pd 4d": {"electrons_per_atom": 9.3, "centre_eV": -3.72, "lower_mark_eV": -5.7, "upper_mark_eV": -2.0}, "Al 3p": {"electrons_per_atom": 2.1, "centre_eV": -3.84, "lower_mark_eV": -7.0, "upper_mark_eV": -0.6}, "Si 3p": {"electrons_per_atom": 2.7, "centre_eV": -4.45, "lower_mark_eV": -6.8, "upper_mark_eV": -0.8}}, "states_at_the_fermi_level_per_eV_per_atom": 0.22, "mean_states_per_eV_per_atom_in_ranges_from_the_fermi_level": {"−1.5 to 0 eV": 0.33, "−0.3 to 0 eV": 0.26, "0 to 0.3 eV": 0.2, "0 to 1.5 eV": 0.27}, "shares_at_the_fermi_level_percent": {"Pd 4d": 37, "Si 3p": 24, "Al 3p": 22, "the rest": 17}, "states_at_the_fermi_level_per_eV_per_atom_of_its_element": {"Pd 4d": 0.13, "Al 3p": 0.26, "Si 3p": 0.28}}, "ground_state": {"method": "r²SCAN", "program": "our DFT code", "energy_above_hull_meV_per_atom": 65, "magnetic_order": "none"}, "notes_on_the_results": {"notes": ["Within 1.5 eV of the Fermi level the density of states, per eV and atom and averaged over about 0.1 eV, is highest (0.41) at the lower end of that range. Within 1.5 eV of the Fermi level it is lowest (0.19) at +0.15 eV."]}, "run_times": {"this_property": ["Our DFT code, r²SCAN single point with density of states (11 atoms, 11×11×11 k-mesh, 20×20×20 k-mesh for the density of states): 2.4 min on 16 vCPUs (AMD EPYC)."]}}